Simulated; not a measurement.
{"material": "Ti on CdSe(000-1)", "family": "semiconductors under one contact", "design": {"semiconductor": "CdSe", "face": "(000-1)", "contact": "Ti"}, "name": "Ti on CdSe(000-1)", "semiconductor": "CdSe", "semiconductor_face": "(000-1)", "contact": "Ti", "contact_structure": "hcp", "contact_space_group": "P6_3/mmc", "spin": "none, so any magnetic order is left out", "terminating_element": null, "segregated_element": null, "method": "Periodic cells of alternating semiconductor and contact, each with two interfaces and its own orientation of the contact, which takes the strain. The learned potential PET-MAD chose each cell's endings and arrangement. Our DFT code then relaxed all but the semiconductor's middle in r²SCAN (PAW, 480 eV). A barrier joins r²SCAN's Fermi level to the bulk's HSE06 band edges through the electrostatic potential in that middle, with spin–orbit coupling in the valence edge. It is the named face's, and the interface energy is the mean of that face's and the opposite one's. The interface energy is against the bulk semiconductor and the strained contact, whose strain energy is the learned potential's, at the chemical potentials given, which are in the middle of any range that is left free, and against the pure element for any added atoms. That with no reservoir has each cell at the potentials that favour it least, of those that the two crystals allow. A relaxation has settled once its forces are under 0.12 eV/Å and the next step promises under 0.03 eV, or once they are under 0.35 eV/Å and two steps have gained under 0.03 eV.", "check_against_measurements": {"summary": "The calculated electron barriers were compared with 84 published values, for cleanly laid metals and a few silicides on 16 semiconductors, and their difference between two semiconductors under one contact was 0.42 eV off (root mean square), or 0.38 eV without two partly finished cases. Diamond, SiC, GaN and ZnO were then set aside, as their barriers had been 0.6 to 1.2 eV off in separate checks of changing the contact, and on the other eleven it was 0.30 eV off, against 0.58 eV for predicting none, with barriers that were 0.16 eV too low on average, and nearly 0.4 eV on ZnS, ZnTe and CdTe. The difference between two contacts on one III–V crystal was worse than predicting none, and so was that between two nitrides or other such compounds on Si or Ge. On Ge, counting a later comparison, six of the seven contacts that were calculated under 0.35 eV measure 0.49 to 0.60. The ordered alloys, InAs, GaSb, AlSb, AlP, BP, BAs, BeTe, CdSe, the polar faces of CdS, compound contacts on any of these but Si and Ge, hole barriers, interface energies and the effect of changing the face are unchecked.", "properties": {"electron barrier": {"bar": "missed, with an error in a change of 0.42 eV, against a bar of 0.40 and 1.50 for predicting no change, once two partly finished cases are counted", "least_change_taken_as_resolved": "0.45 eV"}}, "failed": {"a barrier's change between two contacts on one III–V crystal": "an error in a change of 0.22 eV, against a bar of 0.40 and 0.17 for predicting no change", "a barrier's change between two nitrides or other such compounds on Si or Ge": "an error in a change of 0.36 eV, against a bar of 0.40 and 0.26 for predicting no change"}}, "notes": ["on this polar face the barrier is rough, as the potential's slope in the semiconductor's middle is followed in a straight line to the face", "every interface is clean and at 0 K; the search lets the outer 3 to 4 Å of each crystal mix, which for a reactive metal can take up most or all of the contact, as that may be only 11 Å thick", "the search is short and can miss the lowest arrangement, and the barriers have no image lowering or band bending", "the k-mesh is shifted to leave out the zone's centre, so states at a band's very edge aren't sampled; a negative barrier means that the Fermi level lies in the band, and its size is rough", "VASP supplied the band edges' small steps from the k-mesh to the true extrema, and the spin–orbit shift", "the search could add or remove outer atoms, so the element that meets the contact needn't be the one that usually ends this face"], "caution": "Some of these results are doubtful; see the notes after them.", "electron_barrier_eV": 0.25, "hole_barrier_eV": 1.17, "hse06_band_gap_eV": 1.41, "interface_energy_J_per_m2": -1.39, "interface_energy_with_no_reservoir_J_per_m2": -0.52, "values_are": "means over the cells", "cells_without_a_result": 0, "barrier_standard_error_eV": 0.14, "barrier_standard_error_is": "from the 0.14 eV by which such a contact's cells usually scatter", "chemical_potentials_against_the_elements_eV": {"Cd": -0.76, "Se": -0.76, "Ti": 0.0}, "cells": [{"contact_face": "(0001)", "contact_strains_percent": [-3.1, -3.1], "area_angstrom2": 49.1, "formula": "Cd21Se28Ti45", "electron_barrier_eV": 0.25, "hole_barrier_eV": 1.17, "interface_energy_J_per_m2": -1.39, "rough_electron_barrier_at_the_opposite_face_eV": -0.73, "depth_of_the_deepest_atom_whose_bonding_differs_from_the_bulks_angstrom": 3.9, "k_mesh": [4, 4, 1], "largest_force_eV_per_angstrom": 0.1, "relaxation_settled": true, "thickest_mixed_layer_angstrom": 1.6, "contact_atoms": 45, "contact_atoms_over_3.6_angstrom_from_the_semiconductors": 22, "structure_from_the_learned_potential": {"lattice_angstrom": [[6.519, 3.764, 0.0], [-6.519, 3.764, 0.0], [-2.576, -1.853, 42.793]], "species": ["Ti", "Ti", "Ti", "Ti", "Ti", "Ti", "Ti", "Se", "Ti", "Ti", "Ti", "Ti", "Ti", "Se", "Se", "Se", "Se", "Cd", "Cd", "Cd", "Se", "Se", "Se", "Cd", "Cd", "Cd", "Se", "Se", "Se", "Cd", "Cd", "Cd", "Se", "Se", "Se", "Cd", "Cd", "Cd", "Se", "Se", "Se", "Cd", "Cd", "Cd", "Se", "Se", "Se", "Cd", "Cd", "Cd", "Se", "Se", "Se", "Cd", "Cd", "Cd", "Se", "Se", "Ti", "Ti", "Ti", "Ti", "Ti", "Se", "Se", "Se", "Ti", "Ti", "Ti", "Ti", "Ti", "Ti", "Ti", "Ti", "Ti", "Ti", "Ti", "Ti", "Ti", "Ti", "Ti", "Ti", "Ti", "Ti", "Ti", "Ti", "Ti", "Ti", "Ti", "Ti", "Ti", "Ti", "Ti", "Ti"], "cartesian_positions_angstrom": [[-2.775, 5.701, -16.424], [0.778, 4.676, -16.468], [-4.292, 3.321, -16.361], [5.734, 3.822, -15.936], [-1.315, 2.892, -15.965], [3.19, 4.791, -15.392], [1.276, 1.889, -15.417], [-1.0, 5.231, -14.705], [-2.91, 3.77, -13.833], [0.885, 6.694, -13.819], [0.708, 3.815, -13.529], [3.782, 2.88, -13.523], [-1.021, 1.461, -13.457], [2.744, 5.204, -12.809], [1.742, 1.488, -12.829], [-1.194, 3.445, -11.851], [5.701, 3.225, -11.844], [6.457, 3.811, -9.38], [-2.101, 3.788, -9.373], [2.161, 3.765, -8.904], [2.179, 1.194, -8.55], [-2.176, 1.311, -8.427], [-0.006, 5.086, -8.41], [2.173, 1.255, -5.757], [-2.173, 1.255, -5.757], [0.0, 5.018, -5.757], [-2.173, 3.764, -4.877], [0.0, 0.0, -4.877], [2.173, 3.764, -4.877], [-2.173, 3.764, -2.212], [0.0, 0.0, -2.212], [2.173, 3.764, -2.212], [2.173, 1.255, -1.332], [-2.173, 1.255, -1.332], [0.0, 5.018, -1.332], [2.173, 1.255, 1.332], [-2.173, 1.255, 1.332], [0.0, 5.018, 1.332], [-2.173, 3.764, 2.212], [0.0, 0.0, 2.212], [2.173, 3.764, 2.212], [-2.173, 3.764, 4.877], [0.0, 0.0, 4.877], [2.173, 3.764, 4.877], [2.173, 1.255, 5.757], [-2.173, 1.255, 5.757], [0.0, 5.018, 5.757], [2.188, 1.267, 8.348], [-2.171, 1.276, 8.429], [-0.027, 5.017, 8.444], [-6.484, 3.789, 9.266], [2.176, 3.749, 9.304], [-2.221, 3.778, 9.357], [2.342, 2.866, 11.782], [-5.841, 4.109, 11.827], [-2.884, 3.902, 11.956], [-2.026, 1.264, 12.365], [-0.303, 5.265, 12.406], [-0.134, 2.939, 13.583], [4.476, 2.955, 14.058], [-4.337, 4.918, 14.3], [-2.705, 2.067, 14.734], [0.608, 5.823, 14.741], [2.103, 3.718, 14.877], [-0.274, 0.771, 15.05], [-1.757, 4.452, 15.229], [0.164, 2.921, 16.512], [3.04, 2.281, 16.932], [-5.316, 3.949, 17.1], [2.024, 5.032, 17.183], [4.806, 4.51, 17.207], [-2.649, 3.303, 17.31], [-0.67, 5.59, 17.296], [1.684, 3.311, 19.257], [-2.953, 1.71, 19.587], [0.87, 6.148, 19.521], [4.475, 2.86, 19.473], [-0.964, 3.868, 19.38], [-3.785, 4.519, 19.502], [-0.147, 1.237, 19.367], [3.05, 2.382, 22.003], [4.95, 4.434, 21.942], [2.005, 4.906, 21.875], [-0.799, 5.558, 21.793], [0.271, 2.814, 21.814], [-2.599, 3.342, 21.823], [-5.326, 3.955, 21.837], [1.658, 3.27, 24.616], [-2.98, 1.698, 24.15], [0.824, 6.073, 24.08], [4.601, 2.981, 24.569], [-0.998, 3.962, 23.979], [-3.701, 4.437, 24.238], [-0.151, 1.32, 24.281]]}, "structure_relaxed_in_r2scan": {"lattice_angstrom": [[6.519, 3.764, 0.0], [-6.519, 3.764, 0.0], [-2.552, -1.813, 42.773]], "species": ["Ti", "Ti", "Ti", "Ti", "Ti", "Ti", "Ti", "Se", "Ti", "Ti", "Ti", "Ti", "Ti", "Se", "Se", "Se", "Se", "Cd", "Cd", "Cd", "Se", "Se", "Se", "Cd", "Cd", "Cd", "Se", "Se", "Se", "Cd", "Cd", "Cd", "Se", "Se", "Se", "Cd", "Cd", "Cd", "Se", "Se", "Se", "Cd", "Cd", "Cd", "Se", "Se", "Se", "Cd", "Cd", "Cd", "Se", "Se", "Se", "Cd", "Cd", "Cd", "Se", "Se", "Ti", "Ti", "Ti", "Ti", "Ti", "Se", "Se", "Se", "Ti", "Ti", "Ti", "Ti", "Ti", "Ti", "Ti", "Ti", "Ti", "Ti", "Ti", "Ti", "Ti", "Ti", "Ti", "Ti", "Ti", "Ti", "Ti", "Ti", "Ti", "Ti", "Ti", "Ti", "Ti", "Ti", "Ti", "Ti"], "cartesian_positions_angstrom": [[-2.735, 5.621, -16.456], [0.781, 4.664, -16.466], [-4.302, 3.304, -16.355], [5.701, 3.857, -15.907], [-1.333, 2.884, -15.949], [3.186, 4.794, -15.389], [1.243, 1.888, -15.426], [-0.994, 5.233, -14.712], [-2.921, 3.741, -13.863], [0.89, 6.726, -13.834], [0.67, 3.788, -13.506], [3.836, 2.917, -13.51], [-1.03, 1.469, -13.484], [2.732, 5.191, -12.81], [1.758, 1.519, -12.85], [-1.241, 3.462, -11.829], [5.751, 3.206, -11.82], [6.467, 3.84, -9.401], [-2.103, 3.798, -9.381], [2.16, 3.773, -8.898], [2.181, 1.208, -8.511], [-2.176, 1.317, -8.4], [-0.001, 5.101, -8.388], [2.173, 1.255, -5.757], [-2.173, 1.255, -5.757], [0.0, 5.018, -5.757], [-2.173, 3.764, -4.877], [0.0, 0.0, -4.877], [2.173, 3.764, -4.877], [-2.173, 3.764, -2.212], [0.0, 0.0, -2.212], [2.173, 3.764, -2.212], [2.173, 1.255, -1.332], [-2.173, 1.255, -1.332], [0.0, 5.018, -1.332], [2.173, 1.255, 1.332], [-2.173, 1.255, 1.332], [0.0, 5.018, 1.332], [-2.173, 3.764, 2.212], [0.0, 0.0, 2.212], [2.173, 3.764, 2.212], [-2.173, 3.764, 4.877], [0.0, 0.0, 4.877], [2.173, 3.764, 4.877], [2.173, 1.255, 5.757], [-2.173, 1.255, 5.757], [0.0, 5.018, 5.757], [2.195, 1.254, 8.364], [-2.16, 1.274, 8.468], [-0.023, 5.008, 8.484], [-6.472, 3.781, 9.265], [2.187, 3.731, 9.294], [-2.218, 3.776, 9.36], [2.359, 2.866, 11.816], [-5.852, 4.166, 11.881], [-2.851, 3.966, 12.031], [-2.04, 1.239, 12.357], [-0.184, 5.218, 12.354], [-0.132, 2.936, 13.575], [4.475, 2.958, 14.081], [-4.338, 4.935, 14.346], [-2.721, 2.067, 14.723], [0.569, 5.79, 14.725], [2.101, 3.712, 14.902], [-0.242, 0.754, 15.035], [-1.739, 4.418, 15.179], [0.136, 2.903, 16.512], [2.996, 2.307, 17.021], [-5.327, 3.971, 17.112], [1.973, 5.036, 17.208], [4.816, 4.522, 17.205], [-2.684, 3.306, 17.286], [-0.711, 5.574, 17.305], [1.688, 3.315, 19.337], [-2.971, 1.714, 19.554], [0.843, 6.141, 19.508], [4.504, 2.85, 19.481], [-0.963, 3.826, 19.347], [-3.781, 4.495, 19.502], [-0.116, 1.262, 19.363], [3.022, 2.354, 21.982], [4.899, 4.443, 21.962], [1.994, 4.896, 21.872], [-0.818, 5.567, 21.851], [0.254, 2.815, 21.826], [-2.646, 3.328, 21.855], [-5.362, 3.948, 21.813], [1.688, 3.256, 24.55], [-2.951, 1.721, 24.171], [0.855, 6.03, 24.054], [4.595, 2.953, 24.532], [-1.014, 3.902, 23.941], [-3.681, 4.44, 24.24], [-0.142, 1.287, 24.264]]}}], "notes_on_the_results": {"notes": ["in cell 1 the two interfaces together are rich in the semiconductor's anions, as the search could choose among a face's endings and add atoms; a real contact with fewer to draw on could have another barrier", "in its cell the two crystals have mixed, so the interface isn't abrupt: the barrier there is that of the mixed layer found, and not of the contact's own crystal and face, and the interface energy includes the heat of that reaction, as far as this thin cell and short search let it go", "the search could add or remove atoms at the chemical potentials given, as if from a reservoir, and the interface energy includes what that gained; had the two crystals been their only source, with pure elements left over, the same cells would give −0.52 J/m², or less if those elements reacted in turn", "the calculated gap is 0.2 to 0.4 eV narrower than the measured one"]}, "run_times": ["structure search with the learned potential PET-MAD, 2 runs (94 to 113 atoms): 419 to 466 s each on 16 vCPUs (Intel Xeon).", "r²SCAN relaxation in our DFT code (94 atoms): 85 s on 16 vCPUs (AMD EPYC).", "r²SCAN single point in our DFT code (94 atoms): 638 s on 16 vCPUs (AMD EPYC)."]}